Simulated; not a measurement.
{"formula": "Ti2Zn3Ga3", "space_group": "Pmmm", "property": "electric field gradients and quadrupole couplings", "method": {"name": "r²SCAN", "program": "dft", "known_error": "In our tests on 74 crystals, 83 quadrupole couplings of various elements lay typically 10% from the measured ones, and within 25% four times in five, though small ones can be far off."}, "notes": ["The gradients are for atoms at rest. Vzz is the tensor's principal value of largest size. A coupling is the size of eQVzz/h, for the isotope's tabulated quadrupole moment Q (Stone, IAEA, INDC(NDS)-0833, 2021). A site's number counts its element's sites in the structure's order."], "caution": "Some of these results are doubtful; see the notes after them.", "values": {"sites": {"Ti": {"Vzz_1e21_V_per_m2": 0.28, "asymmetry": 0.76, "isotope": "49Ti", "quadrupole_coupling_size_MHz": 1.7, "highest_NQR_line_MHz": 0.342}, "Zn1": {"Vzz_1e21_V_per_m2": 4.05, "asymmetry": 0.64, "isotope": "67Zn", "quadrupole_coupling_size_MHz": 11.9, "highest_NQR_line_MHz": 3.35}, "Zn2": {"Vzz_1e21_V_per_m2": 4.59, "asymmetry": 0.18, "isotope": "67Zn", "quadrupole_coupling_size_MHz": 13.5, "highest_NQR_line_MHz": 4.03}, "Ga1": {"Vzz_1e21_V_per_m2": 7.23, "asymmetry": 0.04, "Vzz_axis": "along b", "isotope": "69Ga", "quadrupole_coupling_size_MHz": 29.9, "highest_NQR_line_MHz": 15.0}, "Ga2": {"Vzz_1e21_V_per_m2": 8.88, "asymmetry": 0.29, "Vzz_axis": "along b", "isotope": "69Ga", "quadrupole_coupling_size_MHz": 36.7, "highest_NQR_line_MHz": 18.6}, "Ga3": {"Vzz_1e21_V_per_m2": 8.56, "asymmetry": 0.19, "Vzz_axis": "along a", "isotope": "69Ga", "quadrupole_coupling_size_MHz": 35.4, "highest_NQR_line_MHz": 17.8}}}, "structure": {"cell": {"a": 3.888, "b": 3.94, "c": 7.694}, "sites": [["Ti", "2q", 0, 0, 0.2543], ["Zn", "1e", 0, 0.5, 0], ["Zn", "2t", 0.5, 0.5, 0.243], ["Ga", "1b", 0.5, 0, 0], ["Ga", "1d", 0.5, 0, 0.5], ["Ga", "1g", 0, 0.5, 0.5]], "relaxed_in": "r²SCAN", "starting_structure": "a calculated one from the Open Quantum Materials Database"}, "ground_state": {"method": "r²SCAN", "program": "dft", "energy_above_hull_meV_per_atom": 0, "magnetic_order": "none"}, "notes_on_the_results": {"notes": ["By Löwdin's projections, Ga1's p orbital along the axis of Vzz holds 0.99 electrons, and the two across it 1.05 each on average; Ga2's p orbital along the axis of Vzz holds 0.74 electrons, and the two across it 0.93 each on average; Ga3's p orbital along the axis of Vzz holds 0.74 electrons, and the two across it 0.94 each on average. These counts move charge from anions to cations, so they compare only between sites with like neighbours, and to about 0.03 electron. In our tests an imbalance of under 0.2 electron followed the gradient poorly.", "At Ti, Zn1 and Zn2, a coarser mesh of k-points may change the gradient by up to a quarter, or by 0.04 × 10²¹ V/m² where it is small."]}, "run_times": {"this_property": ["r²SCAN single point with electric field gradients, 2 runs (8 atoms): 15 s (1,568 k-points) and 26 s (3,328 k-points) on 16 vCPUs (AMD EPYC).", "r²SCAN single point (8 atoms, 800 k-points): 42 s on 4 vCPUs (AMD EPYC).", "Together these used 14 vCPU-minutes."]}}